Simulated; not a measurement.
{"formula": "MoCr8", "space_group": "I4/mmm", "property": "band gap", "method": {"name": "HSE06, without phonons or spin–orbit coupling", "program": "dft", "known_error": "In our tests HSE06 closed several narrow gaps, of up to 0.3 eV, and an optical one of 0.75 eV. A zero can also be false where the real crystal has a lower symmetry."}, "notes": ["The remaining notes are on the crystal's structure and ground state.", "r²SCAN puts the magnetic metals Cr, Fe and Co too low in energy beside many of their compounds, so one that has been made can seem unstable, most of all where that element is among its competing phases.", "r²SCAN can give a metal moments that are too large, or that the real one lacks, and can choose the wrong order.", "r²SCAN's large moments on Cr made several metals' volumes over 5% too large in our tests."], "structure": {"cell": {"a": 8.939, "c": 2.983}, "sites": [["Mo", "2a", 0, 0, 0], ["Cr", "8h", 0.3325, 0.3325, 0], ["Cr", "8i", 0.3354, 0, 0]], "relaxed_in": "r²SCAN", "starting_structure": "a calculated one from the Alexandria database"}, "values": {"band_gap_eV": 0.0}, "ground_state": {"method": "r²SCAN", "program": "dft", "energy_above_hull_meV_per_atom": 59, "band_gap_eV": 0.0, "magnetic_order": "antiferromagnetic"}, "run_times": {"this_property": ["HSE06 single point with band energies (18 atoms, 81 k-points, bands at 9 k-points, spin-polarised): 75 s on 16 vCPUs (AMD EPYC).", "HSE06 single point (18 atoms, 81 k-points, spin-polarised): 42 s on 16 vCPUs (AMD EPYC).", "Together these used 31 vCPU-minutes."]}}